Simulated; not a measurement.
{"formula": "Sc8IrSn2", "space_group": "C2/m", "property": "Mössbauer parameters", "of": {"nucleus": "119Sn"}, "method": {"name": "r²SCAN", "program": "dft", "known_error": "In our tests its isomer shifts missed 27 measured ones by 0.12 mm/s on average, and its splittings were typically a quarter off, and too large for tin(II)."}, "notes": ["The parameters are for atoms at rest. Velocities are for the γ ray of 23.87 keV. The splitting has the sign of eQVzz, for the excited level's tabulated quadrupole moment Q of −132 mb (Stone, IAEA, INDC(NDS)-0833, 2021).", "The hyperfine field rests on the calculated magnetic order, leaves out its orbital and dipolar parts, and isn't given as a value. At Sb in Pd₂MnSb it was 15% too large (Phys. Rev. C 13, OSTI 7362589).", "The isomer shift is against CaSnO₃ or SnO₂, from the density at the nucleus by a straight line that is fitted to the measured shifts of 27 sites. How well it ranks similar crystals hasn't been tested.", "Spin–orbit coupling is left out, which can move the gradients at and beside Ir and Sn. In our tests it moved some heavy elements' by next to nothing, and Bi's in Bi₂Se₃ by over half.", "The gradients are those of the magnetic state, whose order, uneven filling of the orbitals or slight distortion can give a site a gradient or an asymmetry that the structure's symmetry forbids."], "caution": "The crystal's structure or ground state is in some doubt; see the notes after the results.", "values": {"sites": {"Sn": {"isomer_shift_mm_per_s": 1.7, "quadrupole_splitting_mm_per_s": -0.86, "Vzz_1e21_V_per_m2": 10.3, "asymmetry": 0.3, "Vzz_axis": "at 69° to its shortest bond (to Sc)", "contact_hyperfine_field_T": null}}}, "structure": {"cell": {"a": 18.21, "b": 4.696, "c": 6.155, "beta": 107.09}, "sites": [["Sc", "4i", 0.0882, 0, 0.458], ["Sc", "4i", 0.1456, 0, 0.0098], ["Sc", "4i", 0.2771, 0, 0.6757], ["Sc", "4i", 0.479, 0, 0.209], ["Ir", "2a", 0, 0, 0], ["Sn", "4i", 0.3213, 0, 0.249]], "relaxed_in": "r²SCAN", "starting_structure": "a calculated one from the Alexandria database"}, "ground_state": {"method": "r²SCAN", "program": "dft", "energy_above_hull_meV_per_atom": 96, "magnetic_order": "antiferromagnetic"}, "notes_on_the_results": {"notes": ["At Sn the calculation gives a contact hyperfine field of size 1.4 T.", "By Löwdin's projections, Sn's valence shell holds 1.42 s and 3.57 p electrons, of which the p orbital along the axis of Vzz holds 1.14 electrons, and the two across it 1.21 each on average. These counts move charge from anions to cations, so they compare only between sites with like neighbours, and to about 0.03 electron. In our tests an imbalance of under 0.2 electron followed the gradient poorly. In a few test crystals an s electron was worth about +3.6 mm/s of shift, and a p electron −0.4.", "The remaining notes are on the crystal's structure and ground state.", "DFT often gives a metal weak moments that the real one lacks, so this one's may not be real."]}, "run_times": {"this_property": ["r²SCAN single point with electric field gradients, 2 runs (22 atoms, spin-polarised): 2.4 min (225 k-points) and 6.8 min (480 k-points) on 16 vCPUs.", "r²SCAN single point (22 atoms, 216 k-points, spin-polarised): 5.9 min on 16 vCPUs (Intel Xeon).", "Together these used 4.0 vCPU-hours."]}}